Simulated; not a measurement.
{"formula": "Ba2Ag5Zn4", "space_group": "C2/m", "property": "plasma frequency and Fermi velocity", "method": {"name": "r²SCAN", "program": "The DFT code and BoltzTraP2 26.3.1", "known_error": "In our tests on 28 metals, its plasma frequencies missed the measured ones by 13% in the median and were mostly too high, most of all in the magnets Fe and FeSn, at 1.7 and 2.6 times the measured."}, "notes": ["BoltzTraP2 interpolated the bands from 4730 irreducible k-points. The sums over the Fermi surface are at 300 K, without spin–orbit coupling. The plasma frequency is Drude's, unscreened. All electrons are taken to have one mean free path λ, which isn't calculated. Correlations that make electrons heavier are left out."], "values": {"plasma_frequency_eV": 3.22, "rms_fermi_velocity_1e5_m_per_s": 4.79, "resistivity_times_mean_free_path_1e-16_ohm_m2": 24.2, "lowest_plasma_frequency_eV": 2.63, "highest_plasma_frequency_eV": 3.88, "resistivity_times_mean_free_path_along_best_axis_1e-16_ohm_m2": 17.3, "resistivity_times_mean_free_path_along_worst_axis_1e-16_ohm_m2": 34.5}, "structure": {"cell": {"a": 13.375, "b": 5.842, "c": 8.438, "beta": 128.48}, "sites": [["Ba", "4i", 0.282, 0, 0.7186], ["Ag", "2a", 0, 0, 0], ["Ag", "8j", 0.0462, 0.2447, 0.7554], ["Zn", "4i", 0.2266, 0, 0.0669], ["Zn", "4i", 0.3858, 0, 0.4364]], "relaxed_in": "r²SCAN", "starting_structure": "a calculated one from the Alexandria database"}, "ground_state": {"method": "r²SCAN", "program": "dft", "energy_above_hull_meV_per_atom": 79, "magnetic_order": "none"}, "notes_on_the_results": {"notes": ["The plasma frequency is 3.88 eV at 15° from the normal to the ab plane, 3.03 along b and 2.63 at 15° from a, with a root mean square of 3.22. On their own k-mesh, these sums have 0.41 states per eV and atom at the Fermi level.", "The resistivity times λ is 17.3 × 10⁻¹⁶ Ω m² at 16° from the normal to the ab plane, 27.0 along b and 34.5 at 16° from a, with a harmonic mean of 24.2."]}, "run_times": {"this_property": ["r²SCAN single point with band energies, 13 runs (11 atoms, 180 k-points): from 9 s (bands at 82 k-points) to 61 s (bands at 1,182 k-points) on 16 vCPUs, summing to 8.3 min.", "BoltzTraP2, band interpolation and Boltzmann transport, 4 runs (11 atoms, 5 bands): from 2 s (82 irreducible k-points) to 15 s (1,707 irreducible k-points) on 4 vCPUs (AMD EPYC), summing to 23 s.", "BoltzTraP2, band interpolation and Boltzmann transport (11 atoms, 5 bands, 4,730 irreducible k-points): 53 s on 32 vCPUs (AMD EPYC).", "Together these used 2.7 vCPU-hours."]}}